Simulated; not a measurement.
{"formula": "CaCo5Ge3", "space_group": "Cmcm", "property": "electric field gradients and quadrupole couplings", "method": {"name": "r²SCAN", "program": "dft", "known_error": "In our tests on 74 crystals, none a known magnet or with a U, 83 quadrupole couplings lay typically 10% from the measured ones, but small ones can be far off, and in four salts with nearly degenerate d orbitals Fe's Mössbauer splittings were mostly 1.6 to 3 times too large."}, "notes": ["The gradients are for atoms at rest. Vzz is the tensor's principal value of largest size. A coupling is the size of eQVzz/h, for the isotope's tabulated quadrupole moment Q (Stone, IAEA, INDC(NDS)-0833, 2021). A site's number counts its element's sites in the structure's order.", "The gradients are those of the magnetic state, whose order, uneven filling of the orbitals or slight distortion can give a site a gradient or an asymmetry that the structure's symmetry forbids. Where it makes a site's atoms differ, the largest is given. An NQR line leaves out the hyperfine field of that order, which would split it.", "The remaining notes are on the crystal's structure and ground state.", "r²SCAN puts the magnetic metals Cr, Fe and Co too low in energy beside many of their compounds, so one that has been made can seem unstable, most of all where that element is among its competing phases.", "r²SCAN can give a metal moments that are too large, or that the real one lacks, and can choose the wrong order."], "caution": "Some of these results are doubtful; see the notes after them.", "structure": {"cell": {"a": 3.948, "b": 12.532, "c": 10.686}, "sites": [["Ca", "4c", 0, 0.2021, 0.25], ["Co", "4a", 0, 0, 0], ["Co", "8f", 0, 0.1839, 0.555], ["Co", "8f", 0, 0.4619, 0.1397], ["Ge", "4c", 0, 0.9034, 0.25], ["Ge", "8f", 0, 0.3654, 0.5505]], "relaxed_in": "r²SCAN", "starting_structure": "a calculated one from the Alexandria database"}, "values": {"sites": {"Ca": {"Vzz_1e21_V_per_m2": 2.21, "asymmetry": 0.52, "isotope": "43Ca", "quadrupole_coupling_size_MHz": 2.18, "highest_NQR_line_MHz": 0.453}, "Co1": {"Vzz_1e21_V_per_m2": 2.82, "asymmetry": 0.04, "Vzz_axis": "at 30° to its shortest bond (to Co)", "isotope": "59Co", "quadrupole_coupling_size_MHz": 28.6, "highest_NQR_line_MHz": 6.13}, "Co2": {"Vzz_1e21_V_per_m2": -2.25, "asymmetry": 0.39, "Vzz_axis": "at 41° to its shortest bond (to Ge)", "isotope": "59Co", "quadrupole_coupling_size_MHz": 22.8, "highest_NQR_line_MHz": 4.82}, "Co3": {"Vzz_1e21_V_per_m2": -1.71, "asymmetry": 0.29, "Vzz_axis": "along a", "isotope": "59Co", "quadrupole_coupling_size_MHz": 17.4, "highest_NQR_line_MHz": 3.69}, "Ge1": {"Vzz_1e21_V_per_m2": 8.06, "asymmetry": 0.19, "isotope": "73Ge", "quadrupole_coupling_size_MHz": 38.2, "highest_NQR_line_MHz": 6.35}, "Ge2": {"Vzz_1e21_V_per_m2": -5.39, "asymmetry": 0.7, "isotope": "73Ge", "quadrupole_coupling_size_MHz": 25.5, "highest_NQR_line_MHz": 4.08}}}, "ground_state": {"method": "r²SCAN", "program": "dft", "energy_above_hull_meV_per_atom": 69, "magnetic_order": "ferromagnetic"}, "notes_on_the_results": {"notes": ["By Löwdin's projections, Co1's d orbitals hold 7.65 electrons, and dxy + dx²−y² − (dxz + dyz)/2 − dz² is +0.17, with z along the axis of Vzz; Co2's d orbitals hold 8.00 electrons, and dxy + dx²−y² − (dxz + dyz)/2 − dz² is −0.07, with z along the axis of Vzz; Co3's d orbitals hold 7.87 electrons, and dxy + dx²−y² − (dxz + dyz)/2 − dz² is −0.05, with z along the axis of Vzz. These counts move charge from anions to cations, so they compare only between sites with like neighbours, and to about 0.03 electron. A positive imbalance makes Vzz more positive, but uneven p orbitals, which aren't counted, often outweigh it.", "At Ca, Ge1 and Ge2, a coarser mesh of k-points may change the gradient by up to a quarter, or by 0.04 × 10²¹ V/m² where it is small."]}, "run_times": {"this_property": ["r²SCAN single point with electric field gradients, 2 runs (18 atoms, spin-polarised): 96 s (800 k-points) and 2.0 min (432 k-points) on 16 vCPUs.", "r²SCAN single point (18 atoms, 432 k-points, spin-polarised): 96 s on 16 vCPUs (Intel Xeon).", "Together these used 83 vCPU-minutes."]}}